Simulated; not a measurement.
{"formula": "CuTa2O6", "space_group": "Pmmm", "property": "refractive index and optical absorption", "method": {"name": "r²SCAN by independent particles, moved to HSE06's gap, without excitons, local fields, phonons or spin–orbit coupling", "program": "dft", "known_error": "We have no test on magnets, and in our tests on 54 other crystals with direct gaps over 1.2 eV, it missed the refractive index measured below the gap by 3% on average."}, "notes": ["The onsets share the error of HSE06's gap. In our tests on nine magnetic oxides of copper, HSE06's gap was always wider than the measured one, by 1.4 eV on average.", "Coordinates of k are in the reciprocal axes of the conventional cell.", "The remaining notes are on the crystal's structure and ground state.", "r²SCAN can choose the wrong magnetic order, or give one to a crystal that really has none."], "caution": "Some of these results are doubtful; see the notes after them.", "structure": {"cell": {"a": 7.483, "b": 7.516, "c": 7.552}, "sites": [["Cu", "1a", 0, 0, 0], ["Cu", "1b", 0.5, 0, 0], ["Cu", "1c", 0, 0, 0.5], ["Cu", "1f", 0.5, 0.5, 0], ["Ta", "8A", 0.2522, 0.255, 0.2535], ["O", "4u", 0, 0.1876, 0.1817], ["O", "4v", 0.5, 0.2874, 0.3104], ["O", "4w", 0.3118, 0, 0.1828], ["O", "4x", 0.1948, 0.5, 0.2932], ["O", "4y", 0.3131, 0.3164, 0], ["O", "4z", 0.1873, 0.1811, 0.5]], "relaxed_in": "r²SCAN", "starting_structure": "a calculated one from the Open Quantum Materials Database"}, "values": {"refractive_index_at_long_wavelengths": 2.14, "electronic_permittivity": 4.58, "refractive_index_at_589_nm": 2.2, "refractive_index_at_589_nm_by_polarisation": {"along a": 2.23, "along b": 2.23, "along c": 2.12}, "birefringence_at_long_wavelengths": 0.104, "birefringence_at_589_nm": 0.116, "abbe_number": 27, "onset_of_direct_absorption_at_1_per_μm_eV": 3.6, "onset_above_band_gap_eV": 0.46, "onset_of_direct_absorption_at_10_per_μm_eV": 3.88, "direct_absorption_at_589_nm_per_μm": 0, "efficiency_of_an_ideal_solar_cell_0.5_μm_thick_by_direct_absorption_percent": 0.9}, "ground_state": {"method": "r²SCAN", "program": "dft", "energy_above_hull_meV_per_atom": 2, "magnetic_order": "ferrimagnetic", "kind_of_order_is_decided_in_this_method": false}, "notes_on_the_results": {"notes": ["Every transition is moved up by 2.15 eV, which makes the least direct gap 3.39 eV, as in HSE06. The band gap in HSE06 is 3.14 eV, and without a phonon or the flip of a spin nothing is absorbed between the two.", "The transition across r²SCAN's least direct gap, at the zone-boundary point k = (0, 0, 0.5), is weak: its Kane energy 2|p|²/m is 0.04 eV, as a mean over polarisations (0.11 along a, 0.00 along b and 0.00 along c). That is summed over the 2 transitions within about 0.03 eV of the lowest. The first transition at that point whose mean Kane energy is 1 eV or more lies 1.91 eV higher.", "Some polarisation reaches 1 per μm at 3.45 eV, and at 3.82 eV all of them do, a spread of 0.37 eV. By axis, it is first reached at 3.45 eV along a, 3.59 eV along b and 3.78 eV along c. In between, the strongest absorption falls back to 1.3 per μm, at 3.60 eV.", "Up to 10 eV, the mean ε₂, smoothed, has peaks of 0.90 at 3.9 eV and 6.7 at 8.1 eV.", "Sunlight (AM1.5G) offers 1.2 mA/cm² above the band gap of 3.14 eV, of which a film 500 nm thick on a mirror, with no reflection at its front, absorbs 0.4 by direct transitions. With only the radiative loss of a perfect absorber with that gap, a film's efficiency would be 0.9%. That is as uncertain as the absorption near the edge.", "The shift exceeds the gap that it corrects, so the strength of the absorption near the edge is uncertain. Where that absorption is strong, the index is uncertain too, even at long wavelengths. In a magnet one shift for all transitions is crude, and those within an ion's own shell, which colour many such crystals, are missing.", "The remaining notes are on the crystal's structure and ground state.", "The magnetic order is undecided, since the lowest states are too close to rank with confidence. Its opposed Cu moments are equal, as in an antiferromagnet, and it counts as ferrimagnetic only because no symmetry relates their sites.", "Without a U, the gap in r²SCAN of a compound with moments on an open d shell can be several times too narrow."]}, "run_times": {"this_property": ["HSE06 single point with band energies (36 atoms, 3×3×3 k-mesh, bands at 7 k-points, spin-polarised): 92 s on 32 vCPUs (AMD EPYC).", "r²SCAN single point with independent-particle optics, 2 runs (36 atoms, 128 k-points, spin-polarised): 1.7 min (1 k-point for the optics, 85 empty bands) and 24 min (137 empty bands) on 16 vCPUs (AMD EPYC).", "Together these used 7.8 vCPU-hours."]}}